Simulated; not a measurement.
{"formula": "UV2O6", "space_group": "P-31m", "property": "Bader charges", "method": {"name": "r²SCAN+U (U = 1 eV on uranium and 1 eV on V), with Bader's analysis of the density", "program": "our DFT code", "known_error": "In our tests on over 100 crystals, our DFT code's and VASP's mean charges of an element differed by 0.01 e in the median, and by about 0.3 e at most, in perchlorates, where our DFT code's match a calculation with all the electrons."}, "notes": ["A Bader charge is not an oxidation state: in a salt it's usually smaller, and in an alloy it also counts how the atoms share the space.", "Our own script averages the atoms' charges, and gives any maximum of the density on a bond between two like atoms of a non-metal or metalloid to those atoms.", "The values leave out spin–orbit coupling.", "The remaining notes are on the crystal's structure and ground state.", "The ground state's moments on uranium are the spins alone, without the orbital moments that spin–orbit coupling brings. The real moments on uranium, and their order, may be quite different, or they may vanish.", "The ground state's two gaps alone don't show whether spin–orbit coupling has inverted the bands.", "In our tests on oxides, the gap in r²SCAN with a U missed measured ones by 0.5 eV on average, and was about as often too wide as too narrow.", "With spin–orbit coupling a gap in r²SCAN+U is usually too narrow, unless the bands are inverted, so it needn't be nearer the real one than the gap without.", "r²SCAN+U can choose the wrong magnetic order, or give one to a crystal that really has none."], "structure": {"cell": {"a": 5.035, "c": 4.686}, "sites": [["U", "1a", 0, 0, 0], ["V", "2d", "1/3", "2/3", 0.5], ["O", "6k", 0.3424, 0, 0.2657]], "relaxed_in": "r²SCAN+U (U = 1 eV on uranium and 1 eV on V)", "starting_structure": "a calculated one from the Materials Project"}, "values": {"mean_charges_e": {"U": 3.04, "V": 2.02, "O": -1.18}, "mean_basin_volumes_Å3": {"U": 14.5, "V": 7.5, "O": 12.2}}, "ground_state": {"method": "r²SCAN+U", "program": "our DFT code", "energy_above_hull_meV_per_atom": 66, "magnetic_order": "ferromagnetic", "kind_of_order_is_decided_in_this_method": false}, "notes_on_the_results": {"notes": ["The remaining notes are on the crystal's structure and ground state.", "Another structure of this formula, one from the Materials Project in space group P-1, which starts out like the crystal and relaxes to a lower minimum, lies 58 meV per atom below the crystal."]}, "run_times": {"this_property": ["Our DFT code, r²SCAN+U single point with Bader charges (9 atoms, 8×8×8 k-mesh, spin-polarised): 41 s on 4 vCPUs (AMD EPYC)."]}}